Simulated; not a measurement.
{"property": "capture of carriers at a defect's level", "host": "4H-SiC", "formula": "SiC", "space_group": "P6_3mc", "defect": "Re on a site of Si", "symbol": "Re_Si", "level": "(0/-1)", "lies_on": "the hexagonal site of Si", "series": ["Capture at the levels of Re_Si in 4H-SiC", "Capture at the (0/-1) level of Re_Si in 4H-SiC, alone and with a neighbouring defect", "Capture at the (0/-1) level of defects on a site of Si in 4H-SiC", "Capture at the (0/-1) level of Re on a group-IV site, in several hosts"], "method": "Every value is calculated by DFT, and not measured, in our plane-wave PAW DFT code. Each is under its method's name: the screened hybrid HSE06; DD-r²SCAN, which is r²SCAN with a share of 1/ε∞ = 0.151 of unscreened exact exchange; the middle-range hybrid HISS; or plain r²SCAN, whose gap is too narrow. The cell has 160 sites, on r²SCAN's lattice, with a shifted 2×2×2 k-mesh and smooth cutoffs centred on 390 eV (HSE06 and HISS) and 420 eV (DD-r²SCAN and r²SCAN). Each charge's start came from a search of many sites, shapes and spins in r²SCAN and HSE06. HSE06 relaxed those starts. To find two states that a downhill path joins, one charge's structure is then given the other charge and relaxed. Each method relaxed both states at those spins, and followed each along the line through the minima, with closed shells kept unpolarised. Lower electronic states were searched for at both minima's structures, and not at the other points. The points take a looser SCF tolerance than the default, which moved a test's energy by under 0.2 meV. Where the carrier leaves its orbital on the defect, the difference of the two curves is extended as a straight line. Levels have Kumagai and Oba's correction (Phys. Rev. B 89, 195205), and count from that method's own band edges. The ions beyond the cell are added, as a second vibration that a point charge displaces, to the relaxation energies, Huang–Rhys factors, light, barriers and cross-sections. Cross-sections follow Alkauskas, Yan and Van de Walle (Phys. Rev. B 90, 075202), on each method's anharmonic curves. All take HSE06's electron–phonon coupling with the bands within 26 meV of the edge, uncorrected for the cell's charge, and a point charge's Sommerfeld factor at HSE06's harmonic mean mass. That analysis is by our own code. There is no spin–orbit coupling, dispersion term, vibrational entropy or narrowing of the gap by vibrations.", "lab_check": {"result": "This kind missed most of the marks that were set before it was compared with measurements. Only its levels passed. The figures are HSE06's, mostly for Si, Ge and GaN, and no gate oxide or silicon nitride was checked.", "levels": "Passed in HSE06 and DD-r²SCAN, and missed in the other two. 55 of 57 were found, and missed by 0.13 eV on average (10% of the gap), and by up to 0.67. DD-r²SCAN's missed by 0.13, HISS's by 0.18 and r²SCAN's by 0.28. Differences within a host missed by 0.14 eV, which is 90% of their mean size, though those over 0.2 eV had the right sign in 93% of pairs. The only three in oxides (Ga₂O₃ and ZnO) were all about 0.4 eV too shallow (34 to 71% of their depth). HSE06's gaps of GaN and AlN are 8% too narrow, and the other hybrids' 5 to 16% too wide. Oxides' gaps may be further off.", "relaxation_energies": "Missed. 20 were too large by 0.17 eV on average (53% of the measured mean), as an offset and not a factor, and the other hybrids' were larger still. In GaN about 0.07 eV of that comes from how the measured ones are defined. Changes within a host were good to 28%, and those over 0.1 eV had the right sign in 96% of pairs. Ten phonon energies were 37% too low, largely as they leave out the ions beyond the cell.", "light": "Missed. All 16 energies were too low, by 0.45 eV on average (17%; DD-r²SCAN's missed by 12% and HISS's by 11%) and by up to 1.3 in ZnO, though changes over 0.2 eV within a host all had the right sign. Ten widths in GaN were within 11% on average, but their order was unreliable.", "cross_sections": "Missed badly. 30 of 44 got a value. The 16 that release under three times their relaxation energy were off by a median factor of 10, and by up to 10⁵. The other 14 were off by a median factor of about 6,000, and by up to 10¹⁰ or more, nearly all too low, as were all 7 at attractive centres.", "barriers": "Missed. The cross-sections' own had a value for only 11, which missed by 0.02 eV on average, or as much as their size. Of the 16 classical barriers on the curves, 8 were under 0.1 eV, and the rest were 0.12 to 2.3 eV. So a high barrier or a small cross-section here doesn't show that the real capture is slow."}, "known_error": "A random sample, of 69 levels of 25 defects, was repeated in HSE06 in a cell about twice as large, at one k-point. In gaps over 2 eV the levels moved by 0.3% of the gap on average, the relaxation energies by 1.5% of their mean and the barriers by 5% of theirs. In narrower gaps those were 1.3%, 7% and 27%, the last mostly in a few cases. Cross-sections typically moved under twofold, but at worst by over 10⁵ (in Ge). By the later, fuller set of those repeats, about one in nine distances between the minima, and one in seven Huang–Rhys factors, moved by 10% or more. Searching 26 crossings in all coordinates changed their barriers by about 20% of their mean, and lowered 5 by over 0.1 eV. In a small cell, VASP's HSE06 repeated 172 sums of the two relaxation energies to 0.3% of their mean in the wider gaps, and to 0.5% in the narrower. In one more it ended in another electronic state, and was 55% higher. A barrier that rests on an extended curve is rough. Searching 47 defects again, with three times the random moves, found a state that was over 0.1 eV lower at 5 of their 154 stable charges (3%), all in oxides.", "definitions": "Q is the mass-weighted distance along the straight line from the higher charge's minimum (x = 0) to the lower's (x = 1). A charge's relaxation energy is its energy at the other's structure above its own minimum. Its phonon energy is from the cell's curvature along Q about that minimum, and its Huang–Rhys factor counts the phonons in its relaxation. A barrier on the curves is the least classical energy at which the two states meet, with the carrier at its band's edge. Tunnelling or a crossing off the line can make a real activation energy far lower, and a repulsive centre's field adds to it. Marcus's is (released − λ)²/4λ, for the mean relaxation energy λ, where the two are within twofold. A capture is inverted if it releases more than the final charge's relaxation energy. Light's energies are vertical ones, between the level and that band's edge. They're given where they lie in the gap and both charges keep the carrier on the defect, and don't show that it glows. A width is at half height, for a Gaussian. It takes one vibration along the line for all those in the cell, and so is narrower than they would give wherever soft and stiff ones both take part. A cross-section is for direct capture by many phonons alone, into one final structure, and is the coefficient over √(3kT/m), with the density-of-states mass. It leaves out capture through excited or hydrogen-like states, other vibrations, Auger capture and light, so a real one can be far larger. The carrier is taken to be in its band, though many oxides trap holes by themselves. A host's atom between the sites, with an empty site beside it, has sometimes just swung aside by about 1 Å, with its bonds whole. A small v is a vacancy.", "band_gap_eV": {"HSE06": 3.14, "DD-r²SCAN": 3.5, "HISS": 3.68, "r²SCAN": 2.61}, "level_above_valence_band_eV": {"HSE06": 2.64, "DD-r²SCAN": 2.82, "HISS": 3.04, "r²SCAN": 2.22}, "distance_between_the_minima_u½Å": {"HSE06": 0.88, "DD-r²SCAN": 0.83, "HISS": 0.79, "r²SCAN": 0.84}, "longest_move_of_an_atom_Å": {"HSE06": 0.07, "DD-r²SCAN": 0.06, "HISS": 0.07, "r²SCAN": 0.06}, "part_of_each_relaxation_energy_from_ions_beyond_the_cell_eV": 0.09, "states": [{"charge": 0, "net_spin_μB": 1, "structure_in_HSE06": "One Re lies on a 4-fold site of Si, with 4 C at 2.00 to 2.01 Å.", "relaxation_energy_eV": {"HSE06": 0.24, "DD-r²SCAN": 0.24, "HISS": 0.27, "r²SCAN": 0.22}, "phonon_energy_meV": {"HSE06": 40, "DD-r²SCAN": 43, "HISS": 49, "r²SCAN": 39}, "Huang_Rhys_factor": {"HSE06": 4.5, "DD-r²SCAN": 4.3, "HISS": 4.4, "r²SCAN": 4.1}}, {"charge": -1, "net_spin_μB": 0, "structure_in_HSE06": "One Re lies on a 4-fold site of Si, with 4 C at 2.02 to 2.03 Å.", "relaxation_energy_eV": {"HSE06": 0.22, "DD-r²SCAN": 0.23, "HISS": 0.25, "r²SCAN": 0.2}, "phonon_energy_meV": {"HSE06": 39, "DD-r²SCAN": 42, "HISS": 47, "r²SCAN": 37}, "Huang_Rhys_factor": {"HSE06": 4.3, "DD-r²SCAN": 4.1, "HISS": 4.2, "r²SCAN": 3.8}}], "electron_capture": {"reaction": "Re_Si(0) + e⁻ → Re_Si(-1)", "centre": "neutral", "energy_released_eV": {"HSE06": 0.5, "DD-r²SCAN": 0.68, "HISS": 0.64, "r²SCAN": 0.39}, "barrier_on_the_curves_eV": {"HSE06": 0.09, "r²SCAN": 0.04}, "Marcus's_barrier_eV": {"HSE06": 0.08, "DD-r²SCAN": 0.21, "HISS": 0.14, "r²SCAN": 0.04}, "emitted_light_eV": {"HSE06": 0.27, "DD-r²SCAN": 0.45, "HISS": 0.39, "r²SCAN": 0.18}, "its_width_at_0_K_eV": {"DD-r²SCAN": 0.3}, "absorbed_light_that_frees_the_carrier_eV": {"HSE06": 0.74, "DD-r²SCAN": 0.92, "HISS": 0.91, "r²SCAN": 0.6}, "direct_multiphonon_cross_section_at_300_K_cm²": {"HSE06": 6.1e-17, "DD-r²SCAN": 8e-18, "HISS": 1.9e-17, "r²SCAN": 1.2e-16}, "its_range_among_the_hybrids_in_decades": 0.9, "in_HSE06": {"coupling_eV_per_u½Å": 0.011, "coupling_taken_at": "Re_Si(-1)", "Sommerfeld_factor_at_300_K": 1.0, "coefficient_at_300_K_cm³_per_s": 1.2e-09, "cross_section_cm²": {"150 K": 6.9e-17, "450 K": 6.4e-17}, "its_activation_energy_near_300_K_eV": 0.0}}, "hole_capture": {"reaction": "Re_Si(-1) + h⁺ → Re_Si(0)", "centre": "attractive", "energy_released_eV": {"HSE06": 2.64, "DD-r²SCAN": 2.82, "HISS": 3.04, "r²SCAN": 2.22}, "barrier_rests_on_an_extended_curve_in": "HSE06, DD-r²SCAN, HISS and r²SCAN", "barrier_on_the_curves_eV": {"HSE06": "over 2.5", "DD-r²SCAN": "over 2.5", "HISS": "over 2.5", "r²SCAN": "over 2.5"}, "Marcus's_barrier_eV": {"HSE06": "over 2.5", "DD-r²SCAN": "over 2.5", "HISS": "over 2.5", "r²SCAN": "over 2.5"}, "emitted_light_eV": {"HSE06": 2.41, "DD-r²SCAN": 2.58, "HISS": 2.77, "r²SCAN": 2.0}, "its_width_at_0_K_eV": {"HSE06": 0.31, "DD-r²SCAN": 0.31, "HISS": 0.33, "r²SCAN": 0.3}, "absorbed_light_that_frees_the_carrier_eV": {"HSE06": 2.87, "DD-r²SCAN": 3.05, "HISS": 3.3, "r²SCAN": 2.43}, "doubts_on_the_cross_section": "In HSE06 the capture releases over three times its relaxation energy, where one vibration gives far too little, and other routes usually take over. An attractive centre often captures much faster through its hydrogen-like states.", "direct_multiphonon_cross_section_at_300_K_cm²": {"HSE06": "under 1e-24", "DD-r²SCAN": "under 1e-24", "HISS": "under 1e-24", "r²SCAN": "under 1e-24"}, "in_HSE06": {"coupling_eV_per_u½Å": 0.012, "coupling_taken_at": "Re_Si(0)", "Sommerfeld_factor_at_300_K": 13.0}}, "agreement_between_methods": {"the_level_lies": {"in the gap's upper half": "HSE06, DD-r²SCAN, HISS and r²SCAN"}, "the_lower_barrier_on_the_curves_is": {"the electron's": "HSE06, DD-r²SCAN, HISS and r²SCAN"}, "the_electron's_capture_is": {"inverted": "HSE06, DD-r²SCAN, HISS and r²SCAN"}, "the_hole's_capture_is": {"inverted": "HSE06, DD-r²SCAN, HISS and r²SCAN"}, "range_of_λ_among_the_hybrids_as_percent_of_its_mean": 12}, "atoms_in_HSE06": {"orbital_that_takes_the_carrier": "By Löwdin's projections at x = 0.5 and one k-point, which can make like atoms differ, it has 71% on Re1 (mostly d), and 3% on the half of the atoms that is furthest from the defect.", "bonds_and_near_distances_that_change_most_Å_from_0_to_-1": ["Si1–C4 1.864 → 1.831", "Si2–C4 1.864 → 1.831", "Si3–C4 1.862 → 1.831", "C1–Re1 1.995 → 2.023", "C3–Re1 1.998 → 2.026", "C2–Si4 1.889 → 1.862"], "columns": "atom | place at x = 0, in Å from the defect's middle | move to x = 1, in Å | moments at x = 0 and 1, in μB | Bader charges likewise", "nearest_atoms": ["Re1 | 0.00 0.00 0.00 | 0.00 0.00 0.05 | 0.71 0.00 | 1.24 1.03", "C1 | 0.01 -1.87 -0.69 | -0.01 -0.01 0.00 | 0.02 0.00 | -2.42 -2.50", "C2 | -1.63 0.94 -0.67 | 0.00 0.00 -0.02 | 0.02 0.00 | -2.43 -2.50", "C3 | 1.63 0.93 -0.69 | 0.00 0.02 0.00 | 0.02 0.00 | -2.43 -2.50", "C4 | -0.01 0.01 2.01 | 0.01 -0.01 0.07 | 0.03 0.00 | -2.48 -2.60", "Si1 | -0.01 -1.78 2.53 | 0.01 0.01 0.00 | 0.01 0.00 | 2.86 2.86", "Si2 | 1.54 0.91 2.53 | -0.01 -0.02 0.00 | 0.01 0.00 | 2.86 2.86", "Si3 | -1.56 0.91 2.54 | 0.02 -0.01 -0.01 | 0.02 0.00 | 2.86 2.86", "Si4 | -1.55 0.90 -2.56 | -0.01 0.00 0.00 | 0.02 0.00 | 2.85 2.85"]}, "curves_in_HSE06": {"columns": "x | Q in u½Å | the cell's energy in eV above its own minimum, of Re_Si(0) | of Re_Si(-1). Brackets mark a point that the curve leaves out, as one charge's electrons are changing their state there or before it, and a dash one that wasn't obtained.", "points": ["-4.28 | -3.77 | 2.592 | 3.496", "-3.12 | -2.75 | 1.394 | 2.167", "-2.02 | -1.78 | 0.596 | 1.193", "-0.97 | -0.86 | 0.138 | 0.516", "0.00 | 0.00 | 0.000 | 0.136", "0.25 | 0.22 | 0.009 | 0.077", "0.50 | 0.44 | 0.037 | 0.034", "0.75 | 0.66 | 0.084 | 0.009", "1.00 | 0.88 | 0.150 | 0.000", "2.01 | 1.77 | (0.569) | 0.143", "3.06 | 2.70 | – | 0.606", "4.11 | 3.62 | – | 1.405", "5.21 | 4.59 | – | 2.603"]}, "host_crystal": {"primitive_cell_Å": ["3.0779 0.0000 0.0000", "-1.5390 2.6655 0.0000", "0.0000 0.0000 10.0772"], "supercell_matrix": [[0, 4, 0], [2, -1, -1], [-5, -2, 0]], "nearest_image_Å": 12.3, "means_over_directions_in_r²SCAN": {"optical_permittivity": 6.64, "static_permittivity": 10.0, "mean_longitudinal_optical_phonon_meV": 121}, "masses_of_one_band_and_valley_in_HSE06": {"electron": {"density_of_states": 0.35, "harmonic_mean": 0.34}, "hole": {"density_of_states": 1.6, "harmonic_mean": 0.68}}}, "run_times": ["HSE06 relaxation and search for lower electronic states in our DFT code, 3 runs (160 atoms): 35 to 43 s each on one H200.", "HSE06 in our DFT code: both charges' relaxations, the points of both curves, and the searches for lower electronic states (160 atoms): 240 s on one H200.", "HSE06 relaxation of the perfect supercell, and band edges in the primitive cell, in our DFT code (160 atoms): 12 s on one H200.", "HSE06 electron–phonon couplings with the band edges in our DFT code (160 atoms): 150 s on one H200.", "DD-r²SCAN in our DFT code: both charges' relaxations, the points of both curves, and the searches for lower electronic states (160 atoms): 410 s on one H200.", "DD-r²SCAN relaxation of the perfect supercell, and band edges in the primitive cell, in our DFT code (160 atoms): 17 s on one H200.", "HISS in our DFT code: both charges' relaxations, the points of both curves, and the searches for lower electronic states (160 atoms): 356 s on one H200.", "HISS relaxation of the perfect supercell, and band edges in the primitive cell, in our DFT code (160 atoms): 33 s on one H200.", "r²SCAN in our DFT code: both charges' relaxations, the points of both curves, and the searches for lower electronic states (160 atoms): 1,262 s on 32 vCPUs (Intel Xeon).", "r²SCAN relaxation of the perfect supercell, and band edges in the primitive cell, in our DFT code (160 atoms): 19 s on 32 vCPUs (AMD EPYC)."]}